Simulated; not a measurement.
{"formula": "Zr2VRh", "space_group": "P4/mmm", "property": "electric field gradients and quadrupole couplings", "method": {"name": "r²SCAN", "program": "dft", "known_error": "In our tests on 74 crystals, none a known magnet or with a U, 83 quadrupole couplings lay typically 10% from the measured ones, but small ones can be far off, and in four salts with nearly degenerate d orbitals Fe's Mössbauer splittings were mostly 1.6 to 3 times too large."}, "notes": ["The gradients are for atoms at rest. Vzz is the tensor's principal value of largest size. A coupling is the size of eQVzz/h, for the isotope's tabulated quadrupole moment Q (Stone, IAEA, INDC(NDS)-0833, 2021).", "The gradients are those of the magnetic state, whose order, uneven filling of the orbitals or slight distortion can give a site a gradient or an asymmetry that the structure's symmetry forbids. Where it makes a site's atoms differ, the largest is given. An NQR line leaves out the hyperfine field of that order, which would split it.", "The remaining notes are on the crystal's structure and ground state.", "r²SCAN can give a metal moments that are too large, or that the real one lacks, and can choose the wrong order."], "caution": "Some of these results are doubtful; see the notes after them.", "structure": {"cell": {"a": 3.338, "c": 6.56}, "sites": [["Zr", "2g", 0, 0, 0.2565], ["V", "1c", 0.5, 0.5, 0], ["Rh", "1d", 0.5, 0.5, 0.5]], "relaxed_in": "r²SCAN", "starting_structure": "a calculated one from the Alexandria database"}, "values": {"sites": {"Zr": {"Vzz_1e21_V_per_m2": 0.53, "asymmetry": 0.0, "isotope": "91Zr", "quadrupole_coupling_size_MHz": 2.25, "highest_NQR_line_MHz": 0.674}, "V": {"Vzz_1e21_V_per_m2": 2.87, "asymmetry": 0.0, "Vzz_axis": "along c", "isotope": "51V", "quadrupole_coupling_size_MHz": 3.61, "highest_NQR_line_MHz": 0.774}, "Rh": {"Vzz_1e21_V_per_m2": -8.34, "asymmetry": 0.0}}}, "ground_state": {"method": "r²SCAN", "program": "dft", "energy_above_hull_meV_per_atom": 4, "magnetic_order": "antiferromagnetic"}, "notes_on_the_results": {"notes": ["By Löwdin's projections, V's d orbitals hold 3.85 electrons, and dxy + dx²−y² − (dxz + dyz)/2 − dz² is −0.01, with z along the axis of Vzz. These counts move charge from anions to cations, so they compare only between sites with like neighbours, and to about 0.03 electron. A positive imbalance makes Vzz more positive, but uneven p orbitals, which aren't counted, often outweigh it.", "At Zr and Rh, a coarser mesh of k-points may change the gradient by up to a quarter, or by 0.04 × 10²¹ V/m² where it is small."]}, "run_times": {"this_property": ["r²SCAN single point with electric field gradients, 2 runs (8 atoms, spin-polarised): 10 s (1,280 k-points) and 16 s (2,592 k-points) on 16 vCPUs (AMD EPYC).", "r²SCAN single point (8 atoms, 1,568 k-points, spin-polarised): 17 s on 16 vCPUs (AMD EPYC).", "Together these used 11 vCPU-minutes."]}}